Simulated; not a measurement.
{"formula": "Sm3Ti3O8Se2", "space_group": "P2_1/m", "property": "band gap", "method": {"name": "HSE06, without phonons or spin–orbit coupling", "program": "our DFT code", "known_error": "In our tests on seven magnetic oxides of Ti or V, HSE06's gap was 0.9 to 2.2 eV wider than the measured one."}, "notes": ["HSE06's band edges were sought on its k-mesh, at points where the ground state's bands lie at or near their edges, and where its own levels pointed to a narrower gap. So a place that symmetry doesn't fix is usually taken from those bands, and is only rough.", "Real 4f levels can lie within the gap, and absorb light below it.", "HSE06 can hold up moments and open a false gap in a compound that is really a metal, as many with one d electron or a mixed valence are.", "Coordinates of k are in the reciprocal axes of the conventional cell.", "The remaining notes are on the crystal's structure and ground state.", "Sm is calculated as trivalent, with its 4f electrons held in the core, so their moment and levels are left out. Its PAW file is pslibrary's, regenerated with an added f projector that was set by agreement with VASP.", "Sm's empty 4f level may really lie below the conduction band, and narrow the gap.", "r²SCAN+U can choose the wrong magnetic order, or give one to a crystal that really has none.", "A U can give moments to a compound with one d electron that really has none, as it does the metal SrVO₃, and VO₂, whose ions really pair."], "structure": {"cell": {"a": 9.874, "b": 3.857, "c": 13.457, "beta": 111.08}, "sites": [["Sm", "2e", 0.0502, 0.25, 0.1624], ["Sm", "2e", 0.4113, 0.25, 0.5919], ["Sm", "2e", 0.5865, 0.25, 0.9165], ["Ti", "2e", 0.6831, 0.25, 0.2288], ["Ti", "2e", 0.8074, 0.25, 0.5977], ["Ti", "2e", 0.9465, 0.25, 0.4028], ["O", "2e", 0.0017, 0.25, 0.5718], ["O", "2e", 0.1771, 0.25, 0.4284], ["O", "2e", 0.3617, 0.25, 0.7644], ["O", "2e", 0.5559, 0.25, 0.0831], ["O", "2e", 0.6106, 0.25, 0.5306], ["O", "2e", 0.7381, 0.25, 0.3874], ["O", "2e", 0.8729, 0.25, 0.2432], ["O", "2e", 0.8803, 0.25, 0.74], ["Se", "2e", 0.1613, 0.25, 0.9825], ["Se", "2e", 0.3859, 0.25, 0.2524]], "relaxed_in": "r²SCAN+U (U = 1.4 eV on Ti)", "starting_structure": "a calculated one from the Materials Project"}, "values": {"band_gap_eV": 1.64, "gap_type": "indirect, but nearly direct", "valence_top_at": "near k = (0, 0.18, 0.5)", "conduction_bottom_at": "Γ", "least_direct_gap_eV": 1.65, "least_direct_gap_at": "Γ", "sizes_of_the_largest_moments_within_atomic_spheres_μB": {"Ti": 0.64}}, "ground_state": {"method": "r²SCAN+U", "program": "our DFT code", "energy_above_hull_meV_per_atom": 0, "band_gap_eV": 0.89, "magnetic_order_without_4f_moments": "antiferromagnetic"}, "run_times": {"this_property": ["Our DFT code, HSE06 single point with band energies (32 atoms, 18 k-points, bands at 8 k-points, spin-polarised): 35 min on 16 vCPUs (AMD EPYC)."]}}